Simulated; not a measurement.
{"formula": "CrPaF6", "space_group": "I4/mmm", "property": "electric field gradients and quadrupole couplings", "method": {"name": "r²SCAN+U (U = 1 eV on Cr)", "program": "dft", "known_error": "In our tests on 74 crystals, none a known magnet or with a U, 83 quadrupole couplings lay typically 10% from the measured ones, but small ones can be far off, and in four salts with nearly degenerate d orbitals Fe's Mössbauer splittings were mostly 1.6 to 3 times too large."}, "notes": ["The gradients are for atoms at rest. Vzz is the tensor's principal value of largest size. A coupling is the size of eQVzz/h, for the isotope's tabulated quadrupole moment Q (Stone, IAEA, INDC(NDS)-0833, 2021). A site's number counts its element's sites in the structure's order.", "Spin–orbit coupling is left out, which can move the gradients at and beside Pa. In our tests it moved some heavy elements' by next to nothing, and Bi's in Bi₂Se₃ by over half.", "The gradients are those of the magnetic state, whose order, uneven filling of the orbitals or slight distortion can give a site a gradient or an asymmetry that the structure's symmetry forbids. Where it makes a site's atoms differ, the largest is given. An NQR line leaves out the hyperfine field of that order, which would split it.", "The remaining notes are on the crystal's structure and ground state.", "Few compounds of Pa have been made, so a missing competing phase is likelier than usual.", "A partly filled 5f shell has several states in r²SCAN, and a calculation can end in one that is up to 0.1 eV per atom above the lowest, with another gap and another ranking of the magnetic orders.", "r²SCAN puts the filled 5f levels of protactinium too high and the empty ones too low, so the real gap may be much wider than r²SCAN's, as it was by 1.5 to 2 eV in our tests of three dioxides.", "With spin–orbit coupling a gap in r²SCAN+U is usually too narrow, so it needn't be nearer the real one than the gap without.", "r²SCAN+U can choose the wrong magnetic order, or give one to a crystal that really has none."], "caution": "The crystal's structure or ground state is in some doubt; see the notes after the results.", "values": {"sites": {"Cr": {"Vzz_1e21_V_per_m2": 10.9, "asymmetry": 0.0, "Vzz_axis": "along c (towards a neighbouring F)", "isotope": "53Cr", "quadrupole_coupling_size_MHz": 39.7, "highest_NQR_line_MHz": 19.9}, "Pa": {"Vzz_1e21_V_per_m2": null}, "F1": {"Vzz_1e21_V_per_m2": 7.23, "asymmetry": 0.0}, "F2": {"Vzz_1e21_V_per_m2": 5.17, "asymmetry": 0.07}}}, "structure": {"cell": {"a": 6.131, "c": 8.424}, "sites": [["Cr", "2a", 0, 0, 0], ["Pa", "2b", 0, 0, 0.5], ["F", "4e", 0, 0, 0.234], ["F", "8h", 0.2478, 0.2478, 0]], "relaxed_in": "r²SCAN+U (U = 1 eV on Cr)", "starting_structure": "a calculated one from the Alexandria database"}, "ground_state": {"method": "r²SCAN+U", "program": "dft", "energy_above_hull_meV_per_atom": 65, "magnetic_order": "ferromagnetic", "kind_of_order_is_decided_in_this_method": false}, "notes_on_the_results": {"notes": ["In 10²¹ V/m², Vzz comes out as +13.4 (asymmetry 0.00) at Pa. That isn't given as a value, since the f shell may be partly filled, and this calculation can't be relied on for which of its orbitals are filled.", "By Löwdin's projections, Cr's d orbitals hold 4.33 electrons, and dxy + dx²−y² − (dxz + dyz)/2 − dz² is +0.76, with z along the axis of Vzz. These counts move charge from anions to cations, so they compare only between sites with like neighbours, and to about 0.03 electron. A positive imbalance makes Vzz more positive, but uneven p orbitals, which aren't counted, often outweigh it.", "The remaining notes are on the crystal's structure and ground state.", "The lowest calculated mixture of competing phases rests on the fitted energy of Cr, with which that metal's compounds are usually off by 0.1 eV for each of its atoms, and seldom by over 0.3. Alloys and other metal-rich compounds of Cr are left out in r²SCAN+U, and one of them might lower the mixture.", "The ground state's moments on protactinium are the spins alone, without the orbital moments that spin–orbit coupling brings. The real moments on protactinium, and their order, may be quite different, or they may vanish.", "The magnetic order is undecided, since the lowest states are too close to rank with confidence.", "The gap depends on the order: in r²SCAN+U and on the same k-points, another state, with opposed spins and no net moment, has a gap that is 0.14 eV wider.", "The electrons with a U may settle in several states, and this is the lowest that a search found in this cell."]}, "run_times": {"this_property": ["r²SCAN+U single point with electric field gradients (8 atoms, 6×6×6 k-mesh, spin-polarised): 25 s on 4 vCPUs (Intel Xeon).", "r²SCAN+U single point (8 atoms, 6×6×6 k-mesh, spin-polarised): 27 s on 4 vCPUs (Intel Xeon).", "Together these used 3.5 vCPU-minutes."]}}